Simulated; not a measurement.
{"formula": "C4H18B2P2", "space_group": "P2_1/c", "property": "Bader charges", "method": {"name": "r²SCAN+rVV10, with Bader's analysis of the density", "program": "our DFT code", "known_error": "In our tests on over 100 crystals, our DFT code's and VASP's mean charges of an element differed by 0.01 e in the median, and by about 0.3 e at most, in perchlorates, where our DFT code's match a calculation with all the electrons."}, "notes": ["Sites are numbered by element in the order of the structure's list, and are given only where an element's atoms differ by 0.05 e or more.", "A Bader charge is not an oxidation state: in a salt it's usually smaller, and in an alloy it also counts how the atoms share the space.", "Our own script averages the atoms' charges, and gives any maximum of the density on a bond between two like atoms of a non-metal or metalloid to those atoms.", "The remaining notes are on the crystal's structure and ground state.", "In a crystal of molecules, the gap in r²SCAN+rVV10 was typically 35 to 45% narrower than by G₀W₀ in our tests."], "values": {"mean_charges_e": {"C": -0.71, "H": -0.15, "B": 1.72, "P": 1.08}, "charges_of_unlike_sites_e": {"H1": 0.06, "H2": 0.07, "H3": 0.06, "H4": 0.09, "H5": 0.08, "H6": -0.61, "H7": -0.62, "H8": 0.09, "H9": -0.59}, "mean_basin_volumes_Å3": {"C": 12.9, "H": 8.4, "B": 4.0, "P": 12.8}}, "structure": {"cell": {"a": 6.254, "b": 7.477, "c": 11.593, "beta": 118.87}, "sites": [["C", "4e", 0.1522, 0.0219, 0.2954], ["C", "4e", 0.2802, 0.2276, 0.5317], ["H", "4e", 0.039, 0.5595, 0.8228], ["H", "4e", 0.0416, 0.1309, 0.232], ["H", "4e", 0.1627, 0.137, 0.5494], ["H", "4e", 0.22, 0.5583, 0.7412], ["H", "4e", 0.1737, 0.1577, 0.9748], ["H", "4e", 0.2308, 0.6756, 0.491], ["H", "4e", 0.3031, 0.677, 0.1525], ["H", "4e", 0.427, 0.2239, 0.1252], ["H", "4e", 0.5221, 0.6156, 0.6657], ["B", "4e", 0.3856, 0.7326, 0.5963], ["P", "4e", 0.407, 0.1177, 0.4398]], "relaxed_in": "r²SCAN+rVV10", "starting_structure": "a measured one from the Crystallography Open Database"}, "ground_state": {"method": "r²SCAN+rVV10", "program": "our DFT code", "energy_above_hull_meV_per_atom": 86, "magnetic_order": "none"}, "notes_on_the_results": {"notes": ["The remaining notes are on the crystal's structure and ground state.", "Its volume ends 6% smaller than in the measured structure from which it began. The calculation leaves out thermal and zero-point expansion."]}, "run_times": {"this_property": ["Our DFT code, r²SCAN+rVV10 single point with Bader charges (52 atoms, 80 k-points): 27 s on 16 vCPUs (AMD EPYC)."]}}